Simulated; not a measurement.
{"formula": "Ti2MoCo6Ni3", "space_group": "R3m", "property": "orbital make-up of the electronic states", "method": {"name": "r²SCAN, with Löwdin's projections of the states", "program": "our DFT code", "known_error": "In our tests on 61 crystals, our DFT code and VASP agreed within 0.05 eV on a centre and 1 point on a share nine times in ten, but another choice of orbitals often changes a share by 10 to 60% of itself, and typically moves a centre by 0.1 eV, or by 0.3 for an early metal's d and 0.7 for a metal's p."}, "notes": ["Our DFT code projects the states on free atoms' orbitals, made orthogonal by Löwdin's method, and our own script averages over energy, so counts and shares are approximate.", "A shell's centre is the mean energy of the middle 80% of its filled states, over all its element's atoms, and its marks are the means around their 10% and 90% points. Its count includes its share of the bonds, so a formally empty shell has one too.", "Energies are from the Fermi level, and states are counted down to −12 eV, or −17 for Ti 3d and Mo 4d. A shell may have gaps between its marks, so its centre is a mean and needn't be a level. Weight in a distant band can pull a mark far out, and the centre too.", "Densities of states are of both spins, and are converged to about 5%, except beside narrow peaks and in dips. Those at the Fermi level are averaged over about 0.1 eV, so beside a steep edge they take in its tail.", "The rest of the states lies in shells that aren't named, such as most elements' outer s, or in no orbital, as between the atoms. Most metals' empty p shells aren't projected on, so their neighbours' counts and shares take in part of that weight.", "The remaining notes are on the crystal's structure and ground state.", "r²SCAN puts the magnetic metals Cr, Fe and Co too low in energy beside many of their compounds, so one that has been made can seem unstable, most of all where that element is among its competing phases.", "r²SCAN can give a metal moments that are too large, or that the real one lacks, and can choose the wrong order."], "structure": {"cell": {"a": 5.056, "c": 18.515}, "sites": [["Ti", "3a", 0, 0, 0], ["Ti", "3a", 0, 0, 0.2146], ["Mo", "3a", 0, 0, 0.4318], ["Co", "9b", 0.1593, 0.8407, 0.772], ["Co", "9b", 0.173, 0.827, 0.327], ["Ni", "9b", 0.1659, 0.8341, 0.5491]], "relaxed_in": "r²SCAN", "starting_structure": "a calculated one, made by putting other elements into a structure from the Materials Project or the Crystallography Open Database and relaxing it with the learned potential PET-OMat"}, "values": {"filled_shells": {"Ti 3d": {"electrons_per_atom": 3.0, "centre_eV": -2.57, "lower_mark_eV": -4.7, "upper_mark_eV": -0.8}, "Mo 4d": {"electrons_per_atom": 5.4, "centre_eV": -3.54, "lower_mark_eV": -5.2, "upper_mark_eV": -1.2}, "Co 3d": {"electrons_per_atom": 7.9, "centre_eV": -2.15, "lower_mark_eV": -4.1, "upper_mark_eV": -0.7}, "Ni 3d": {"electrons_per_atom": 8.8, "centre_eV": -2.34, "lower_mark_eV": -4.0, "upper_mark_eV": -0.9}}, "states_at_the_fermi_level_per_eV_per_atom": 0.5, "mean_states_per_eV_per_atom_in_ranges_from_the_fermi_level": {"−1.5 to 0 eV": 1.51, "−0.3 to 0 eV": 0.39, "0 to 0.3 eV": 0.55, "0 to 1.5 eV": 0.9}, "shares_at_the_fermi_level_percent": {"Co 3d": 54, "Ni 3d": 22, "Mo 4d": 6, "Ti 3d": 6, "the rest": 12}, "states_at_the_fermi_level_per_eV_per_atom_of_its_element": {"Ti 3d": 0.18, "Mo 4d": 0.38, "Co 3d": 0.53, "Ni 3d": 0.44}}, "ground_state": {"method": "r²SCAN", "program": "our DFT code", "energy_above_hull_meV_per_atom": 73, "magnetic_order": "ferromagnetic"}, "notes_on_the_results": {"notes": ["Within 1.5 eV of the Fermi level the density of states, per eV and atom and averaged over about 0.1 eV, is highest (2.26) at −1.30 eV. Within 1.5 eV of the Fermi level it is lowest (0.34) at −0.15 eV."]}, "run_times": {"this_property": ["Our DFT code, r²SCAN single point with density of states (12 atoms, 8×8×8 k-mesh, 16×16×16 k-mesh for the density of states, spin-polarised): 2.8 min on 16 vCPUs (AMD EPYC)."]}}